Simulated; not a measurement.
{"formula": "MgMn2Fe2(PO4)4", "space_group": "P1", "property": "band gap", "method": {"name": "HSE06, without phonons or spin–orbit coupling", "program": "dft", "known_error": "In our tests on 44 magnetic insulators of 3d metals, HSE06 missed the measured gap, mostly an edge of absorption, by 0.7 eV on average, and was usually too wide."}, "notes": ["Whether the gap is direct is judged in the zone of the magnetic cell, which is twice as large as the crystal's primitive cell and folds its bands.", "HSE06 can hold up moments and open a false gap in a compound that is really a metal, as many with one d electron or a mixed valence are.", "The remaining notes are on the crystal's structure and ground state.", "r²SCAN+U can choose the wrong magnetic order, or give one to a crystal that really has none."], "caution": "The crystal's structure or ground state is in some doubt; see the notes after the results.", "values": {"band_gap_eV": 0.91, "gap_type": "indirect, but nearly direct", "least_direct_gap_eV": 0.94, "sizes_of_the_largest_moments_within_atomic_spheres_μB": {"Mn": 4.13, "Fe": 3.96, "O": 0.12}}, "structure": {"cell": {"a": 4.801, "b": 6.03, "c": 10.11, "alpha": 90.54, "beta": 92.73, "gamma": 90.66}, "sites": [["Mg", "1a", -0.0028, 0.0006, 0.0005], ["Mn", "1a", 0.4796, 0.277, 0.7734], ["Mn", "1a", 0.9401, 0.7766, 0.7042], ["Fe", "1a", 0.0604, 0.2552, 0.2899], ["Fe", "1a", 0.5234, 0.7433, 0.2292], ["P", "1a", 0.1053, 0.7599, 0.3991], ["P", "1a", 0.4139, 0.7477, 0.9102], ["P", "1a", 0.5799, 0.2502, 0.0936], ["P", "1a", 0.8988, 0.2687, 0.5991], ["O", "1a", 0.1808, 0.7675, 0.5444], ["O", "1a", 0.2396, 0.5582, 0.326], ["O", "1a", 0.246, 0.9508, 0.3201], ["O", "1a", 0.2124, 0.2537, 0.6285], ["O", "1a", 0.2518, 0.9439, 0.8436], ["O", "1a", 0.2641, 0.2277, 0.096], ["O", "1a", 0.2989, 0.5372, 0.8391], ["O", "1a", 0.3124, 0.7582, 0.0539], ["O", "1a", 0.6876, 0.2424, 0.9508], ["O", "1a", 0.696, 0.4548, 0.1696], ["O", "1a", 0.7282, 0.7749, 0.9047], ["O", "1a", 0.7348, 0.0461, 0.1589], ["O", "1a", 0.7434, 0.0822, 0.6801], ["O", "1a", 0.7909, 0.7579, 0.372], ["O", "1a", 0.7663, 0.4729, 0.664], ["O", "1a", 0.8363, 0.2481, 0.4524]], "relaxed_in": "r²SCAN+U (U = 1.7 eV on Mn and 2.5 eV on Fe)", "starting_structure": "a calculated one from the Materials Project"}, "ground_state": {"method": "r²SCAN+U", "program": "dft", "energy_above_hull_meV_per_atom": 43, "band_gap_eV": 0.34, "magnetic_order": "antiferromagnetic", "kind_of_order_is_decided_in_this_method": false}, "notes_on_the_results": {"notes": ["The remaining notes are on the crystal's structure and ground state.", "The magnetic order is undecided, since the lowest states are too close to rank with confidence."]}, "run_times": {"this_property": ["HSE06 single point with band energies, 2 runs (50 atoms, 18 k-points, bands at 6 k-points, spin-polarised): 2.2 to 2.5 min each on 32 vCPUs (AMD EPYC).", "PBEsol+U single point, 2 runs (50 atoms, 9 k-points, spin-polarised): 12 to 16 s each on 16 vCPUs (AMD EPYC).", "PBEsol+U search for the lowest filling of the orbitals (50 atoms, 9 k-points, spin-polarised, light settings): 27 s on 16 vCPUs (AMD EPYC).", "Together these used 2.8 vCPU-hours."]}}